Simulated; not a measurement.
{"formula": "YZrCo2", "space_group": "P4/mmm", "property": "magnetic moments under pressure", "method": {"name": "r²SCAN, from cells of slightly less and more volume with the shape and atoms relaxed, at 0 K", "program": "dft", "known_error": "In our tests of r²SCAN on three strongly magnetic metals, the net moment's fall with pressure was within 12% of the measured one in two of them, but three times too small in YFe₂, and in 29 crystals whose d ln m/d ln V was 1 or more, another meta-GGA found no magnetic order in half, and typically differed by a factor of two in the rest."}, "notes": ["The remaining notes are on the crystal's structure and ground state.", "r²SCAN can give a metal moments that are too large, or that the real one lacks, and can choose the wrong order."], "values": {"log_moment_slope_with_log_volume": 1.25, "hydrostatic_bulk_modulus_GPa": 100}, "structure": {"cell": {"a": 3.262, "c": 6.738}, "sites": [["Y", "1a", 0, 0, 0], ["Zr", "1b", 0, 0, 0.5], ["Co", "2h", 0.5, 0.5, 0.2826]], "relaxed_in": "r²SCAN", "starting_structure": "a calculated one from the Alexandria database"}, "ground_state": {"method": "r²SCAN", "program": "dft", "energy_above_hull_meV_per_atom": 0, "magnetic_order": "antiferromagnetic"}, "notes_on_the_results": {"notes": ["With 2% less and more volume (steps of 0.02 in ln V), and the shape and atoms relaxed, in the same magnetic order, the pressure changes by +2.09 and −1.93 GPa, which is a bulk modulus of 100 GPa. Each 1% of volume changes a by 0.35% and c by 0.29%.", "The integral of the spin density's size, which is 0.97 μB per atom, changes by −2.51% when squeezed and by +2.48% when stretched, so d ln m/d ln V is 1.25."]}, "run_times": {"this_property": ["r²SCAN relaxation in a fixed cell, 5 runs (8 atoms, 676 k-points, spin-polarised): from 11 s (1 step) to 50 s (2 steps) on 16 vCPUs, summing to 2.2 min."]}}